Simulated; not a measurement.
{"formula": "NaP2Po", "space_group": "P2_1/m", "property": "Bader charges", "method": {"name": "r²SCAN+rVV10, with Bader's analysis of the density", "program": "our DFT code", "known_error": "In our tests on over 100 crystals, our DFT code's and VASP's mean charges of an element differed by 0.01 e in the median, and by about 0.3 e at most, in perchlorates, where our DFT code's match a calculation with all the electrons."}, "notes": ["Sites are numbered by element in the order of the structure's list, and are given only where an element's atoms differ by 0.05 e or more.", "A Bader charge is not an oxidation state: in a salt it's usually smaller, and in an alloy it also counts how the atoms share the space.", "Our own script averages the atoms' charges, and gives any maximum of the density on a bond between two like atoms of a non-metal or metalloid to those atoms.", "The values leave out spin–orbit coupling.", "The remaining notes are on the crystal's structure and ground state.", "Nearly all the compounds of Po from which the hull is built are copies of like elements' compounds, so a missing competing phase is likelier than usual.", "Without spin–orbit coupling, the gap in r²SCAN+rVV10 of a compound of Pb, Bi or Po can be far wider than the real one, as it is in PbTe and Bi₂Te₃.", "With spin–orbit coupling a gap in r²SCAN+rVV10 is usually too narrow, so it needn't be nearer the real one than the gap without."], "structure": {"cell": {"a": 6.403, "b": 6.522, "c": 10.005, "beta": 93.08}, "sites": [["Na", "2e", 0.037, 0.25, 0.1199], ["Na", "2e", 0.2493, 0.25, 0.5015], ["P", "2e", 0.4614, 0.25, 0.7856], ["P", "2e", 0.4947, 0.25, 0.2022], ["P", "4f", 0.3747, -0.0019, 0.9189], ["Po", "2e", 0.7337, 0.25, 0.4323], ["Po", "2e", 0.8656, 0.25, 0.7658]], "relaxed_in": "r²SCAN+rVV10", "starting_structure": "a guess, made by putting other elements into another crystal's structure, with its cell estimated from like compounds, by learned potentials and a fit to DFT's volumes"}, "values": {"mean_charges_e": {"Na": 0.85, "P": -0.2, "Po": -0.45}, "charges_of_unlike_sites_e": {"P1": -0.19, "P2": -0.29, "P3": -0.16, "Po1": -0.53, "Po2": -0.38}, "mean_basin_volumes_Å3": {"Na": 10.7, "P": 22.7, "Po": 48.3}}, "ground_state": {"method": "r²SCAN+rVV10", "program": "our DFT code", "energy_above_hull_meV_per_atom": 21, "magnetic_order": "none"}, "run_times": {"this_property": ["Our DFT code, r²SCAN+rVV10 single point with Bader charges (16 atoms, 90 k-points): 8 s on 16 vCPUs (AMD EPYC)."]}}